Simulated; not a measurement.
{"formula": "MgAg4Zn5", "space_group": "P4/mmm", "property": "plasma frequency and Fermi velocity", "method": {"name": "r²SCAN", "program": "The DFT code and BoltzTraP2 26.3.1", "known_error": "In our tests on 28 metals, its plasma frequencies missed the measured ones by 13% in the median and were mostly too high, most of all in the magnets Fe and FeSn, at 1.7 and 2.6 times the measured."}, "notes": ["BoltzTraP2 interpolated the bands from 330 irreducible k-points. The sums over the Fermi surface are at 300 K, without spin–orbit coupling. The plasma frequency is Drude's, unscreened. All electrons are taken to have one mean free path λ, which isn't calculated. Correlations that make electrons heavier are left out."], "values": {"plasma_frequency_eV": 7.73, "rms_fermi_velocity_1e5_m_per_s": 12.5, "resistivity_times_mean_free_path_1e-16_ohm_m2": 10.7, "lowest_plasma_frequency_eV": 7.56, "highest_plasma_frequency_eV": 7.81, "resistivity_times_mean_free_path_along_best_axis_1e-16_ohm_m2": 10.4, "resistivity_times_mean_free_path_along_worst_axis_1e-16_ohm_m2": 11.4}, "structure": {"cell": {"a": 3.221, "c": 15.22}, "sites": [["Mg", "1a", 0, 0, 0], ["Ag", "2g", 0, 0, 0.2019], ["Ag", "2g", 0, 0, 0.4009], ["Zn", "1d", 0.5, 0.5, 0.5], ["Zn", "2h", 0.5, 0.5, 0.1075], ["Zn", "2h", 0.5, 0.5, 0.3026]], "relaxed_in": "r²SCAN", "starting_structure": "a calculated one from the Alexandria database"}, "ground_state": {"method": "r²SCAN", "program": "dft", "energy_above_hull_meV_per_atom": 46, "magnetic_order": "none"}, "notes_on_the_results": {"notes": ["The plasma frequency is 7.81 eV in the ab plane and 7.56 along c, with a root mean square of 7.73. On their own k-mesh, these sums have 0.23 states per eV and atom at the Fermi level.", "The resistivity times λ is 10.4 × 10⁻¹⁶ Ω m² in the ab plane and 11.4 along c, with a harmonic mean of 10.7."]}, "run_times": {"this_property": ["r²SCAN single point with band energies (10 atoms, 288 k-points, bands at 63 k-points): 15 s on 4 vCPUs (AMD EPYC).", "r²SCAN single point with band energies, 4 runs (10 atoms, 288 k-points): from 9 s (bands at 132 k-points) to 17 s (bands at 320 k-points) on 16 vCPUs (AMD EPYC), summing to 56 s.", "BoltzTraP2, band interpolation and Boltzmann transport, 3 runs (10 atoms, 5 bands): from 8 s (63 irreducible k-points) to 10 s (330 irreducible k-points) on 4 vCPUs (AMD EPYC), summing to 28 s.", "Together these used 18 vCPU-minutes."]}}